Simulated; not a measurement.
{"formula": "Tb3Si2S8I", "space_group": "C2/c", "property": "phonon spectrum", "method": {"name": "harmonic phonons by finite displacements in r²SCAN", "program": "Our DFT code for the forces and phonopy 4.13 for the interpolation, with our own scripts for the force constants and sums", "known_error": "In our tests of r²SCAN on insulators without moments, the highest optical frequency at Γ, without any longitudinal shift, was typically 1.3% from the measured one (91 crystals) and the entropy at 298 K 1.2% (62), with nine in ten within about 6 and 4%, but one soft polar mode was 30% too low."}, "notes": ["The force constants are from frozen waves at 6 distinct wavevectors, on a superlattice that is at least 15 Å across.", "The LO–TO splitting is from Born charges and ε∞ found by perturbation theory in our DFT code with r²SCAN.", "The optical frequencies at Γ are without the shift of the longitudinal modes.", "The sums over the modes are given whether or not the crystal survives to each temperature, and leave out anharmonicity and thermal expansion.", "The sums also lack the part of the 4f electrons that are held in the core.", "An instability between the calculated wavevectors could be missed, as could a weak one to a uniform strain.", "The Debye temperature is that of a Debye spectrum with the same mean frequency, and can lie far from the usual one, which rests on the sound waves.", "The dispersion's lines are in the reciprocal axes of the conventional cell, and run from Γ up to the wave that doubles the primitive cell. A point with * is interpolated, which is least sure for the lowest branches, and can make a real mode imaginary. At ζ = 0 the longitudinal modes have their shift for that direction.", "Wavevectors q are in the reciprocal axes of the conventional cell.", "Our tests of these vibrations against measurement had no crystal with a partly filled 4f shell in the core.", "The values leave out spin–orbit coupling.", "The remaining notes are on the crystal's structure and ground state.", "Tb is calculated as trivalent, with its 4f electrons held in the core, so their moment and levels are left out. Its PAW file is pslibrary's, regenerated with an added f projector that was set by agreement with VASP.", "The gap in r²SCAN is usually too narrow, but the 4f levels that are left out, above all Pr's and Tb's, can really lie inside a wide gap, and make the real one narrower still.", "With spin–orbit coupling a gap in r²SCAN is usually too narrow, so it needn't be nearer the real one than the gap without.", "The ground state's values with spin–orbit coupling are our DFT code's without it, plus the changes that VASP finds in r²SCAN, since our DFT code can't add it with our PAW files that hold 4f electrons in the core."], "caution": "The crystal's structure or ground state is in some doubt; see the notes after the results.", "structure": {"cell": {"a": 15.743, "b": 7.649, "c": 10.665, "beta": 99.41}, "sites": [["Tb", "4e", 0, 0.1143, 0.25], ["Tb", "8f", 0.2014, 0.3745, 0.6802], ["Si", "8f", 0.158, 0.0383, 0.0241], ["S", "8f", 0.0682, 0.1641, 0.5319], ["S", "8f", 0.1432, 0.2514, 0.1442], ["S", "8f", 0.147, 0.0982, 0.829], ["S", "8f", 0.2178, 0.4332, 0.4131], ["I", "4e", 0, 0.5199, 0.25]], "relaxed_in": "r²SCAN", "starting_structure": "a measured one from the Crystallography Open Database"}, "values": {"has_imaginary_modes": false, "highest_frequency_cm-1": 584, "optical_frequencies_at_gamma_cm-1": [44, 47, 51, 53, 57, 63, 64, 69, 72, 75, 76, 79, 85, 87, 98, 98, 100, 105, 108, 113, 115, 126, 127, 129, 129, 131, 132, 138, 142, 146, 151, 153, 156, 163, 163, 168, 168, 172, 181, 181, 184, 197, 198, 204, 209, 212, 213, 219, 237, 238, 240, 242, 248, 256, 260, 270, 274, 274, 281, 285, 287, 290, 290, 302, 306, 411, 415, 415, 422, 524, 526, 536, 540, 540, 542, 547, 550, 554, 557, 558, 577], "highest_longitudinal_frequency_at_gamma_cm-1": 584, "frequencies_at_zone_boundary_cm-1": {"q = (0, 0, 1/2)": [29, 29, 41, 41, 46, 46, 59, 59, 66, 66, 72, 72, 78, 78, 83, 83, 89, 89, 95, 95, 101, 101, 114, 114, 126, 126, 132, 132, 136, 136, 141, 141, 148, 148, 156, 156, 159, 159, 171, 171, 179, 179, 193, 193, 194, 194, 206, 206, 211, 211, 231, 231, 238, 238, 250, 250, 258, 258, 270, 270, 283, 283, 290, 290, 296, 296, 302, 302, 412, 412, 419, 419, 526, 526, 540, 540, 544, 544, 546, 546, 556, 556, 581, 581], "q = (1, 0, 0)": [30, 31, 38, 42, 45, 56, 56, 63, 65, 70, 72, 74, 80, 82, 82, 85, 86, 95, 97, 102, 104, 108, 110, 111, 114, 128, 132, 132, 133, 136, 141, 146, 146, 150, 152, 155, 158, 164, 170, 171, 181, 185, 187, 189, 194, 194, 198, 199, 207, 213, 221, 231, 233, 236, 248, 251, 268, 269, 271, 273, 278, 283, 285, 287, 288, 298, 303, 304, 410, 416, 417, 421, 525, 525, 535, 541, 541, 551, 552, 553, 558, 558, 560, 569], "q = (1/2, 1/2, 1/2)": [36, 42, 44, 48, 53, 58, 58, 61, 64, 64, 66, 69, 72, 75, 81, 81, 83, 87, 102, 102, 106, 108, 109, 114, 125, 127, 128, 134, 135, 137, 140, 146, 146, 150, 153, 153, 156, 168, 169, 174, 176, 183, 184, 189, 190, 199, 201, 205, 216, 220, 221, 224, 232, 232, 243, 254, 257, 264, 267, 273, 279, 289, 290, 292, 292, 297, 298, 303, 414, 416, 416, 417, 530, 533, 535, 537, 543, 545, 546, 546, 562, 563, 566, 571], "q = (1/2, 1/2, 0)": [38, 43, 44, 45, 49, 57, 60, 62, 66, 66, 71, 72, 74, 75, 75, 77, 86, 91, 99, 100, 104, 106, 110, 111, 117, 130, 131, 134, 135, 138, 141, 144, 145, 152, 154, 157, 162, 165, 167, 168, 174, 184, 187, 192, 199, 201, 203, 204, 210, 215, 224, 224, 229, 230, 244, 253, 261, 265, 266, 276, 281, 282, 287, 289, 293, 294, 299, 303, 412, 413, 418, 420, 530, 530, 537, 538, 540, 540, 550, 552, 560, 562, 564, 570], "q = (1, 0, 1/2)": [39, 39, 44, 44, 51, 51, 57, 57, 66, 66, 74, 74, 79, 79, 86, 86, 89, 89, 93, 93, 105, 105, 110, 110, 124, 124, 132, 132, 139, 139, 142, 142, 146, 146, 152, 152, 164, 164, 174, 174, 180, 180, 184, 184, 194, 194, 203, 203, 206, 206, 228, 228, 232, 232, 254, 254, 270, 270, 271, 271, 274, 274, 292, 292, 298, 298, 301, 301, 412, 412, 419, 419, 525, 525, 539, 539, 544, 544, 550, 550, 560, 560, 567, 567]}, "dispersion_cm-1": {"(ζ, 0, 0)": {"ζ = 0": [0, 0, 0, 44, 47, 51, 53, 57, 63, 64, 72, 75, 76, 79, 79, 85, 87, 98, 98, 102, 106, 108, 113, 115, 126, 129, 129, 129, 131, 133, 142, 146, 146, 151, 156, 162, 163, 163, 168, 172, 172, 181, 181, 184, 198, 198, 204, 209, 212, 213, 219, 237, 240, 242, 242, 248, 256, 264, 274, 274, 281, 282, 287, 287, 290, 290, 302, 306, 411, 415, 415, 422, 524, 526, 536, 540, 542, 547, 550, 554, 555, 558, 560, 577], "ζ = 1/2*": [18, 25, 43, 43, 46, 49, 56, 57, 57, 67, 71, 72, 79, 80, 83, 86, 87, 96, 98, 101, 107, 108, 112, 112, 121, 126, 128, 133, 133, 134, 142, 145, 148, 149, 154, 157, 159, 167, 170, 171, 175, 182, 183, 187, 198, 198, 201, 204, 209, 212, 220, 232, 235, 238, 246, 253, 259, 265, 274, 276, 279, 283, 286, 287, 288, 294, 303, 305, 410, 416, 416, 421, 525, 526, 536, 540, 541, 550, 551, 553, 556, 558, 560, 574], "ζ = 1": [30, 31, 38, 42, 45, 56, 56, 63, 65, 70, 72, 74, 80, 82, 82, 85, 86, 95, 97, 102, 104, 108, 110, 111, 114, 128, 132, 132, 133, 136, 141, 146, 146, 150, 152, 155, 158, 164, 170, 171, 181, 185, 187, 189, 194, 194, 198, 199, 207, 213, 221, 231, 233, 236, 248, 251, 268, 269, 271, 273, 278, 283, 285, 287, 288, 298, 303, 304, 410, 416, 417, 421, 525, 525, 535, 541, 541, 551, 552, 553, 558, 558, 560, 569]}, "(0, ζ, 0)": {"ζ = 0": [0, 0, 0, 44, 47, 51, 53, 57, 64, 66, 69, 72, 75, 76, 79, 85, 87, 98, 99, 100, 105, 113, 113, 115, 127, 127, 129, 129, 133, 138, 142, 144, 146, 151, 153, 163, 163, 163, 168, 172, 174, 181, 181, 185, 197, 200, 204, 209, 212, 213, 220, 237, 238, 240, 242, 250, 260, 266, 270, 274, 274, 281, 285, 287, 290, 292, 302, 306, 411, 415, 415, 423, 524, 533, 536, 540, 540, 542, 550, 554, 557, 558, 562, 581], "ζ = 1/2*": [38, 42, 44, 45, 51, 56, 61, 62, 65, 70, 71, 73, 73, 75, 77, 79, 82, 91, 93, 102, 104, 106, 111, 112, 121, 129, 130, 130, 137, 139, 140, 145, 145, 151, 153, 158, 159, 166, 167, 169, 178, 181, 187, 192, 198, 202, 202, 204, 211, 214, 222, 225, 230, 231, 246, 248, 262, 267, 268, 274, 282, 282, 286, 292, 292, 294, 297, 303, 412, 413, 418, 420, 529, 530, 537, 538, 540, 541, 550, 553, 558, 563, 564, 570], "ζ = 1": [30, 31, 38, 42, 45, 56, 56, 63, 65, 70, 72, 74, 80, 82, 82, 85, 86, 95, 97, 102, 104, 108, 110, 111, 114, 128, 132, 132, 133, 136, 141, 146, 146, 150, 152, 155, 158, 164, 170, 171, 181, 185, 187, 189, 194, 194, 198, 199, 207, 213, 221, 231, 233, 236, 248, 251, 268, 269, 271, 273, 278, 283, 285, 287, 288, 298, 303, 304, 410, 416, 417, 421, 525, 525, 535, 541, 541, 551, 552, 553, 558, 558, 560, 569]}, "(0, 0, ζ)": {"ζ = 0": [0, 0, 0, 44, 51, 51, 53, 60, 63, 64, 69, 72, 75, 76, 79, 85, 87, 98, 98, 100, 107, 108, 113, 115, 126, 129, 129, 130, 131, 137, 142, 146, 149, 151, 154, 156, 163, 163, 168, 172, 178, 181, 181, 184, 198, 204, 208, 209, 212, 213, 219, 237, 238, 242, 243, 248, 256, 260, 270, 274, 274, 281, 287, 290, 290, 302, 302, 306, 411, 415, 415, 422, 524, 526, 540, 540, 542, 542, 547, 550, 554, 558, 577, 584], "ζ = 1/4*": [15, 21, 36, 43, 48, 50, 54, 61, 61, 65, 68, 73, 74, 78, 80, 85, 89, 95, 98, 99, 104, 106, 111, 114, 125, 127, 131, 131, 135, 137, 139, 145, 147, 152, 152, 154, 161, 165, 169, 171, 176, 182, 185, 186, 198, 204, 205, 207, 210, 213, 224, 236, 237, 241, 247, 249, 257, 259, 270, 273, 277, 284, 285, 289, 296, 299, 300, 305, 411, 414, 416, 421, 525, 526, 539, 541, 542, 543, 546, 549, 555, 557, 578, 583], "ζ = 1/2": [29, 29, 41, 41, 46, 46, 59, 59, 66, 66, 72, 72, 78, 78, 83, 83, 89, 89, 95, 95, 101, 101, 114, 114, 126, 126, 132, 132, 136, 136, 141, 141, 148, 148, 156, 156, 159, 159, 171, 171, 179, 179, 193, 193, 194, 194, 206, 206, 211, 211, 231, 231, 238, 238, 250, 250, 258, 258, 270, 270, 283, 283, 290, 290, 296, 296, 302, 302, 412, 412, 419, 419, 526, 526, 540, 540, 544, 544, 546, 546, 556, 556, 581, 581]}}, "density_of_states": {"bin_width_cm-1": 40, "percent_of_modes": [2, 15, 12, 15, 11, 10, 8, 9, 0, 0, 5, 0, 0, 11, 3]}, "mean_frequency_cm-1": 228, "mean_frequency_by_element_cm-1": {"Tb": 91, "Si": 406, "S": 253, "I": 77}, "debye_temperature_of_the_mean_frequency_K": 437, "widest_gap_cm-1": 104, "branch_groups": [{"branches": 68, "range_cm-1": [0, 306], "kinetic_energy_percent": {"S": 58, "Tb": 26}}, {"branches": 4, "range_cm-1": [410, 423], "kinetic_energy_percent": {"S": 99}}, {"branches": 12, "range_cm-1": [524, 584], "kinetic_energy_percent": {"Si": 61, "S": 39}}], "zero_point_energy_meV_per_atom": 42.3, "vibrational_free_energy_meV_per_atom": {"50 K": 42, "100 K": 38, "200 K": 20, "298 K": -7, "600 K": -131, "1000 K": -353}, "vibrational_entropy_J_per_K_mol_atoms": {"50 K": 4.0, "100 K": 10.9, "200 K": 22.3, "298 K": 30.6, "600 K": 46.8, "1000 K": 59.3}, "isochoric_heat_capacity_J_per_K_mol_atoms": {"50 K": 6.8, "100 K": 13.3, "200 K": 19.5, "298 K": 21.9, "600 K": 24.1, "1000 K": 24.6}, "isochoric_specific_heat_at_298_K_J_per_g_K": 0.335, "mean_on_site_force_constant_N_per_m": {"Tb": 97, "Si": 328, "S": 152, "I": 55}, "rms_displacement_along_one_axis_at_298_K_Å": {"Tb": 0.101, "Si": 0.088, "S": 0.1, "I": 0.131}, "rms_displacement_along_one_axis_at_0_K_Å": {"Tb": 0.038, "Si": 0.047, "S": 0.053, "I": 0.046}, "rms_displacement_by_axis_at_298_K_Å": {"Tb": {"a": 0.104, "b": 0.097, "c": 0.103}, "Si": {"a": 0.092, "b": 0.091, "c": 0.081}, "S": {"a": 0.101, "b": 0.101, "c": 0.099}, "I": {"a": 0.117, "b": 0.095, "c": 0.169}}}, "ground_state": {"method": "r²SCAN", "program": "our DFT code", "energy_above_hull_meV_per_atom": 13, "magnetic_order_without_4f_moments": "none"}, "notes_on_the_results": {"notes": ["The zone's boundary is listed only where a wave doubles the cell. The softest mode there has 61% of its kinetic energy on Tb, 25% on S and 10% on I. Tb moves furthest.", "The remaining notes are on the crystal's structure and ground state.", "The ground state's band edges weren't searched for again with spin–orbit coupling, so its gap with that may be too wide."]}, "run_times": {"this_property": ["Our DFT code, r²SCAN single point, 194 runs: from 14 s (28 atoms, 32 k-points) to 3.7 min (56 atoms, 16 k-points) on 16 vCPUs, summing to 3.1 h.", "Our DFT code, r²SCAN DFPT permittivity and Born charges with their ground state (28 atoms, 30 k-points, 240-point k-mesh for the field's response in a reduced basis): 7.7 min on 16 vCPUs (AMD EPYC).", "phonopy, phonon spectrum and thermal properties from given force constants (28 atoms): 9 s on 4 vCPUs (AMD EPYC).", "phonopy, phonon density of states from given force constants (28 atoms): 4 s on 4 vCPUs (AMD EPYC).", "phonopy, phonon dispersion from given force constants (28 atoms): 2 s on 4 vCPUs (AMD EPYC).", "Together these used 52 vCPU-hours."]}}